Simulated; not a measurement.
{"formula": "MnPd3Au", "space_group": "C2/c", "property": "orbital make-up of the electronic states", "method": {"name": "r²SCAN, with Löwdin's projections of the states", "program": "our DFT code", "known_error": "In our tests on 61 crystals, our DFT code and VASP agreed within 0.05 eV on a centre and 1 point on a share nine times in ten, but another choice of orbitals often changes a share by 10 to 60% of itself, and typically moves a centre by 0.1 eV, or by 0.3 for an early metal's d and 0.7 for a metal's p."}, "notes": ["Our DFT code projects the states on free atoms' orbitals, made orthogonal by Löwdin's method, and our own script averages over energy, so counts and shares are approximate.", "A shell's centre is the mean energy of the middle 80% of its filled states, over all its element's atoms, and its marks are the means around their 10% and 90% points. Its count includes its share of the bonds, so a formally empty shell has one too.", "Energies are from the Fermi level, and states are counted down to −12 eV. A shell may have gaps between its marks, so its centre is a mean and needn't be a level. Weight in a distant band can pull a mark far out, and the centre too.", "Densities of states are of both spins, and are converged to about 5%, except beside narrow peaks and in dips. Those at the Fermi level are averaged over about 0.1 eV, so beside a steep edge they take in its tail.", "The rest of the states lies in shells that aren't named, such as most elements' outer s, or in no orbital, as between the atoms. Most metals' empty p shells aren't projected on, so their neighbours' counts and shares take in part of that weight.", "These states are calculated without spin–orbit coupling, which would split Au 5d.", "The remaining notes are on the crystal's structure and ground state.", "r²SCAN can give a metal moments that are too large, or that the real one lacks, and can choose the wrong order."], "caution": "The crystal's structure or ground state is in some doubt; see the notes after the results.", "structure": {"cell": {"a": 4.799, "b": 14.073, "c": 4.798, "beta": 107.78}, "sites": [["Mn", "4e", 0, 0.1474, 0.25], ["Pd", "4e", 0, 0.5506, 0.25], ["Pd", "4e", 0, 0.7491, 0.25], ["Pd", "4e", 0, 0.9487, 0.25], ["Au", "4e", 0, 0.35, 0.25]], "relaxed_in": "r²SCAN", "starting_structure": "a calculated one from the Alexandria database"}, "values": {"filled_shells": {"Mn 3d": {"electrons_per_atom": 5.4, "centre_eV": -3.18, "lower_mark_eV": -4.9, "upper_mark_eV": -1.4}, "Pd 4d": {"electrons_per_atom": 9.4, "centre_eV": -2.49, "lower_mark_eV": -4.8, "upper_mark_eV": -0.7}, "Au 5d": {"electrons_per_atom": 9.7, "centre_eV": -4.5, "lower_mark_eV": -5.6, "upper_mark_eV": -1.7}}, "states_at_the_fermi_level_per_eV_per_atom": 0.37, "mean_states_per_eV_per_atom_in_ranges_from_the_fermi_level": {"−1.5 to 0 eV": 1.29, "−0.3 to 0 eV": 0.47, "0 to 0.3 eV": 0.35, "0 to 1.5 eV": 0.36}, "shares_at_the_fermi_level_percent": {"Pd 4d": 52, "Au 5d": 7, "Mn 3d": 6, "the rest": 35}, "states_at_the_fermi_level_per_eV_per_atom_of_its_element": {"Mn 3d": 0.12, "Pd 4d": 0.32, "Au 5d": 0.12}}, "ground_state": {"method": "r²SCAN", "program": "our DFT code", "energy_above_hull_meV_per_atom": 12, "magnetic_order": "antiferromagnetic"}, "notes_on_the_results": {"notes": ["Within 1.5 eV of the Fermi level the density of states, per eV and atom and averaged over about 0.1 eV, is highest (1.85) at the lower end of that range. Within 1.5 eV of the Fermi level it is lowest (0.34) at +0.55 eV.", "The remaining notes are on the crystal's structure and ground state.", "A non-collinear magnetic order, of which none was calculated, is likely to be lower."]}, "run_times": {"this_property": ["Our DFT code, r²SCAN single point with density of states (40 atoms, 100 k-points, 540-point k-mesh for the density of states, spin-polarised): 18 min on 16 vCPUs (AMD EPYC)."]}}